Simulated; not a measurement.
{"formula": "LaSc4Zn5", "space_group": "P4/mmm", "property": "magnetic ground state among collinear orders", "method": {"name": "r²SCAN", "program": "dft", "known_error": "On metals with no moment on V to Ni or in an f shell in our tests, it told rightly whether a magnet has a net moment or is an antiferromagnet in 4 of 7, gave moments to 7 of 18 that have no magnetic order, and made weak magnets' moments several times too large. Its competing phases and elements may have used any of our builds. Put on one zero, their energies agreed within 0.13 meV per atom in nine of ten, but about one magnetic run in fifty ended in another state."}, "structure": {"cell": {"a": 3.374, "c": 17.436}, "sites": [["La", "1a", 0, 0, 0], ["Sc", "2g", 0, 0, 0.2167], ["Sc", "2g", 0, 0, 0.4054], ["Zn", "1d", 0.5, 0.5, 0.5], ["Zn", "2h", 0.5, 0.5, 0.1277], ["Zn", "2h", 0.5, 0.5, 0.3103]], "relaxed_in": "r²SCAN", "starting_structure": "a calculated one from the Alexandria database"}, "values": {"magnetic_order": "none", "kind_of_order_is_decided_in_this_method": true, "net_moment_μB_per_formula_unit": 0.0}, "ground_state": {"method": "r²SCAN", "program": "dft", "energy_above_hull_meV_per_atom": 19}, "notes_on_the_results": {"notes": ["No lower state came from starting with parallel or opposed spins. The first, coarse run had moments, which died in the relaxation."]}}